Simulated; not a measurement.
{"material": "amorphous Ta₀.₆Ti₀.₄O₂.₃ on monolayer MoTe₂", "family": "amorphous insulators on monolayer channels", "design": {"channel": "MoTe2", "host": "Ta", "guest": "Ti", "share": 0.4, "nitrogen": 0}, "what": "band alignment of amorphous Ta₀.₆Ti₀.₄O₂.₃ and monolayer MoTe₂, as the mean of 16 stacks", "method": "A stack is periodic, with one perfect trigonal prismatic sheet of 12 formula units between the two faces of a film of the insulator. The film was melted and quenched alone by the learned potential PET-MAD, with every mass set to 25 u, and four hydrogens on each face, which extra anions balance (two H₂O in an oxide). Restraints kept it within 21 Å, the anions apart, and each hydrogen on an anion near its face. That potential, with D3's dispersion, laid the sheet on the film and set the stack's height. Then r²SCAN+rVV10 relaxed its atoms for up to about eight steps at Γ, and r²SCAN at one other k-point lined up the sheet and the film's middle by the potentials at their atoms. The insulator's edges are medians over 6 cells of the glass alone, which PET-MAD quenched and r²SCAN relaxed. They are from PBE0 with 1/ε∞ of exact exchange, in one snapshot of PET-MAD's zero-point and 300 K vibrations. The sheet is cut from the 2H crystal, as r²SCAN+rVV10 relaxes that. Its edges are the free sheet's in HSE06, each moved as spin–orbit coupling moves r²SCAN's. The code is our DFT code, but for the crystal, the spin–orbit shifts and the glass's ε∞, which are VASP's. The optical permittivity is from r²SCAN in VASP.", "check_against_measurements": {"summary": "This method failed its check, against 20 barriers for holes by photoemission on MoS₂ and WS₂ of one or more layers. A change of insulator was 1.31 eV off (root mean square), where 0.5 was allowed and predicting no change gives 1.28. The values were 1.0 eV off, and the worst, one each of TiO₂ and ZnO, 2.5 eV. Three changes of channel on silica were 0.95 eV off, against 0.57. Six conduction edges by internal photoemission were from 0.4 eV too low to 1.4 eV too high. These figures are from before hydrogen was tethered to the anions in the melt. The channel's gap, which the barrier for electrons subtracts, is unchecked, as are the density, the permittivity and the bonds.", "properties": {}}, "caveats": ["The barriers rest on the dipoles of the film's faces, which the potential and the assumed amount of hydrogen set, and the standard errors leave that out. The potential feels no long-range field, and nothing keeps a film unpolarised. So a stack's barriers are for the film's middle, between faces whose own can differ by 2 eV. An insulator that is grown on a sheet may meet it quite differently, and its screening of the sheet's gap isn't included.", "A stack has a gap if r²SCAN gives it over 0.3 eV at its one k-point. The others are averaged in, and the mean is unsound if they are the majority.", "By our own rule, a cell is partly crystallised if its cations' strongest Bragg peak is over half a perfect crystal's. Glassy ones have 0.15 to 0.4 of it, and some lie between.", "The hybrid's gaps of these glasses can miss those of real films by about 2 eV either way. Silica's is 9.9 eV against a measured 8.9 (Afanas'ev and Stesmans, 2000).", "The quick quench leaves defects in some films, such as molecules of water, or silicon with under four anions."], "percent_of_stacks_with_a_gap": 93.75, "channel_gap_ev": 1.373, "values": {"electron_barrier_ev": 0.236, "hole_barrier_ev": 3.693, "insulator_gap_ev": 5.302, "density_g_cm3": 5.52, "optical_permittivity": 4.055}, "standard_errors_of_sampling": {"electron_barrier_ev": 0.105, "hole_barrier_ev": 0.103, "insulator_gap_ev": 0.125, "density_g_cm3": 0.1, "optical_permittivity": 0.105}, "standard_deviation_between_stacks_ev": 0.312, "with_the_glass_edges_from": {"r2scan": {"electron_barrier_ev": -0.433, "hole_barrier_ev": 2.788}, "hse06": {"electron_barrier_ev": 0.045, "hole_barrier_ev": 3.458}, "dielectric_dependent_pbe0_at_rest": {"electron_barrier_ev": 0.426, "hole_barrier_ev": 3.833}}, "partly_crystallised_but_counted_with_the_rest": {"stacks": "0 of 16", "cells_of_the_glass": "0 of 6"}, "estimate_for_four_sheets": {"how": "No such stack was calculated. Four free sheets' edges are placed by the potentials at their outermost sheet's atoms, in the monolayer's line-up. They are from a 6×6 k-mesh, which can widen the gap by about 0.1 eV.", "electron_barrier_ev": 0.256, "hole_barrier_ev": 3.686, "channel_gap_ev": 1.36}, "definitions": "The barrier for holes is the channel's valence edge less the insulator's, and that for electrons is the insulator's conduction edge less the channel's. By our own rule, the glass's valence edge passes over one filled level for every 20 anions, which in oxides usually puts it 0.2 to 0.7 eV under the highest, and with nitrogen can put it further. Its conduction edge passes over up to as many empty levels that are spread over fewer than ten atoms.", "run_times": ["r²SCAN and HSE06 on the channel in our DFT code, 2 runs (3 to 12 atoms): 17 to 235 s each on 16 vCPUs (AMD EPYC, Intel Xeon).", "melt, quench and vibrations of the glass with PET-MAD, 6 runs (99 atoms): 1,526 to 2,087 s each on 4 vCPUs (AMD EPYC).", "r²SCAN relaxation of the glass in our DFT code, 6 runs (99 atoms): 142 to 1,364 s each on 16 vCPUs (AMD EPYC, Intel Xeon).", "levels of the glass in our DFT code, once with HSE06 and twice with dielectric-dependent PBE0, 6 runs (99 atoms): 264 to 452 s each on 16 vCPUs (AMD EPYC, Intel Xeon).", "melt and quench of the film with PET-MAD, 16 runs (144 atoms): 1,067 to 2,737 s each on 4 vCPUs (AMD EPYC, Intel Xeon).", "relaxation of the sheet on the film with PET-MAD and D3, 16 runs (180 atoms): 475 to 878 s each on 4 vCPUs (AMD EPYC).", "r²SCAN+rVV10 relaxation of the stack in our DFT code, 16 runs (180 atoms): 129 to 225 s each on 16 vCPUs (AMD EPYC, Intel Xeon)."]}